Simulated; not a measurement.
{"formula": "NpRu2RhB2", "space_group": "Cmmm", "property": "Mössbauer parameters", "of": {"nucleus": "237Np"}, "method": {"name": "r²SCAN", "program": "dft", "known_error": "In our tests its isomer shifts missed 6 measured ones by 6 mm/s on average, of a range of 92."}, "notes": ["The parameters are for atoms at rest. They are calculated with harder PAW data than usual. Velocities are for the γ ray of 59.54 keV. The coupling is eQVzz, for the ground level's tabulated quadrupole moment Q of +3886 mb (Stone, IAEA, INDC(NDS)-0833, 2021).", "The isomer shift is against NpAl₂, from the density at the nucleus by a straight line that is fitted to the measured shifts of 6 sites. So few sites, of which only one is in a metal, make the known error itself unsure. The one of Np(VI) was missed by 16 mm/s when it was left out of the fit. We haven't compared this nucleus's calculated couplings with measured ones.", "Spin–orbit coupling is left out, which can move the gradients at and beside Np. In our tests it moved some heavy elements' by next to nothing, and Bi's in Bi₂Se₃ by over half.", "The gradients are those of the magnetic state, whose order, uneven filling of the orbitals or slight distortion can give a site a gradient or an asymmetry that the structure's symmetry forbids.", "The remaining notes are on the crystal's structure and ground state.", "A partly filled 5f shell has several states in r²SCAN, and a calculation can end in one that is up to 0.1 eV per atom above the lowest, with another gap and another ranking of the magnetic orders. In our tests, r²SCAN's volumes for metals with moments on uranium, plutonium or americium ran from 6% too small to 15% too large.", "The ground state's moments on neptunium are the spins alone, without the orbital moments that spin–orbit coupling brings. The real moments on neptunium, and their order, may be quite different, and in many such metals they vanish.", "DFT can miss strong correlation in the 5f bands of neptunium, so the real states at the Fermi level may be quite different.", "r²SCAN can give a metal moments that are too large, or that the real one lacks, and can choose the wrong order."], "values": {"sites": {"Np": {"isomer_shift_mm_per_s": -5, "quadrupole_coupling_mm_per_s": null}}}, "structure": {"cell": {"a": 5.613, "b": 9.433, "c": 2.963}, "sites": [["Np", "2a", 0, 0, 0], ["Ru", "4f", 0.25, 0.25, 0.5], ["Rh", "2c", 0.5, 0, 0.5], ["B", "4i", 0, 0.3279, 0]], "relaxed_in": "r²SCAN", "starting_structure": "a guess, made by putting other elements into another crystal's structure, and relaxing or resizing it with learned potentials"}, "ground_state": {"method": "r²SCAN", "program": "dft", "energy_above_hull_meV_per_atom": 0, "magnetic_order": "ferromagnetic"}, "notes_on_the_results": {"notes": ["At Np the calculation gives a quadrupole coupling eQVzz of +158.28 mm/s, from Vzz = +80.9 along c (towards a neighbouring Np) and η = 0.23, with Vzz in 10²¹ V/m².", "No quadrupole coupling is given as a value, since the f shell may be partly filled, and this calculation can't be relied on for which of its orbitals are filled.", "No hyperfine field is given, since at Np it usually comes mostly from the 5f electrons' orbital moment, which needs spin–orbit coupling."]}, "run_times": {"this_property": ["r²SCAN single point with electric field gradients, 2 runs (6 atoms, spin-polarised, 800 eV cutoff): 98 s (4,860 k-points) and 2.2 min (2,592 k-points) on 16 vCPUs."]}}